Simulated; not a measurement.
{"series": "Interstitials at the 30° Shockley partial (P core) in GaP", "what_changes": "the defect", "about": "These values are gathered from the members' own records, and the series may have further members that aren't given here. A pair of members is compared in the methods that have both. The methods disagree on it if two put it in opposite orders, each by more than any stated margin, and it's otherwise too close to tell if one is within that margin. Signs are counted likewise. A percentage is null where the mean size is within the margin. Agreement between methods doesn't show that they're right.", "quantities": [{"quantity": "the binding energy at the best place found, with the Fermi level at mid-gap unless a note says otherwise, in eV (positive for attraction)", "methods_and_checks": ["Plane-wave PAW DFT, on periodic arrays of dislocations 1 to 4 nm apart. r²SCAN relaxed the structures, and the other methods are single points. This kind of calculation missed its small check against measurements. In Si, r²SCAN binds neutral O 44% and neutral B 90% more strongly than measured, and neutral Au 53% more weakly, though measurements average over sites. A weaker check of sites, mostly against images of nitride alloys, passed with 9 of 10: in eight cases in GaN, AlN and diamond (four from one experiment) r²SCAN puts the solute on the observed side of the core, as its size alone would, and in GaN it picks the dislocation that gathers more Al, but not the one that gathers more Mg. Binding energies in other hosts, and the charge levels, are unchecked."], "members": [{"member": "H", "note": "Its charge is −1 at the core and +1 in the perfect crystal. Its record lists doubts.", "r²SCAN": 1.96, "HSE06": 1.74, "dielectric-dependent r²SCAN hybrid": 1.93}, {"member": "Li", "note": "Its charge is −1 at the core and +1 in the perfect crystal. Its record lists doubts.", "r²SCAN": 0.98, "HSE06": 0.69, "dielectric-dependent r²SCAN hybrid": 0.92}, {"member": "Be", "note": "Its charge is 0 at the core and +2 in the perfect crystal.", "r²SCAN": 2.52, "HSE06": 2.27, "dielectric-dependent r²SCAN hybrid": 2.54}, {"member": "O", "r²SCAN": 0.95, "HSE06": 0.96, "dielectric-dependent r²SCAN hybrid": 0.98}, {"member": "F", "note": "Its charge is −1 at the core and −1 in the perfect crystal. Its record lists doubts.", "r²SCAN": 1.51, "HSE06": 1.5, "dielectric-dependent r²SCAN hybrid": 1.52}, {"member": "Ni", "note": "Its charge is −1 at the core and 0 in the perfect crystal. Its record lists doubts.", "r²SCAN": 0.89, "HSE06": 1.01, "dielectric-dependent r²SCAN hybrid": 1.02}, {"member": "Cu", "note": "Its charge is −1 at the core and +1 in the perfect crystal. Its record lists doubts.", "r²SCAN": 1.69, "HSE06": 1.39, "dielectric-dependent r²SCAN hybrid": 1.64}, {"member": "Zn", "note": "Its charge is 0 at the core and +2 in the perfect crystal.", "r²SCAN": 2.75, "HSE06": 2.51, "dielectric-dependent r²SCAN hybrid": 2.75}], "agreement": {"margin": 0.03, "all methods": {"on_each_member's_sign": {"agree": 8, "disagree": 0}, "on_each_pair's_order": {"agree": 24, "disagree": 3, "too_close_to_tell": 1}}, "HSE06 against r²SCAN": {"on_each_member's_sign": {"agree": 8, "disagree": 0}, "on_each_pair's_order": {"agree": 24, "disagree": 3, "too_close_to_tell": 1}, "mean_difference": -0.148, "mean_absolute_difference_as_percent_of_the_mean_size": 10.9, "mean_absolute_difference_in_changes_between_members_as_percent_of_their_mean_size": 21.6}, "dielectric-dependent r²SCAN hybrid against r²SCAN": {"on_each_member's_sign": {"agree": 8, "disagree": 0}, "on_each_pair's_order": {"agree": 25, "disagree": 2, "too_close_to_tell": 1}, "mean_difference": 0.00625, "mean_absolute_difference_as_percent_of_the_mean_size": 2.5, "mean_absolute_difference_in_changes_between_members_as_percent_of_their_mean_size": 7.9}}}]}